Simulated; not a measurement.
{"formula": "MgAl2Te4", "space_group": "I-4", "property": "dielectric response", "method": {"name": "r²SCAN perturbation theory for the field, and r²SCAN+rVV10 finite displacements for the vibrations, at 0 K", "program": "dft", "known_error": "In our tests against measurements, in r²SCAN, electronic permittivities of main-group and closed-shell compounds were typically 4% too high (65 crystals), and static ones under 20 were 4% off (85, mostly measured at room temperature)."}, "notes": ["The indices and the reflectance, at normal incidence, hold well below the gap and above the vibrations, and the polarisability is by Clausius and Mossotti's relation. A single permittivity is a mean over directions, and the single index and the reflectance follow from the mean electronic permittivity. The principal indices are listed lowest first, and the birefringence is their spread.", "Tensors have x along a and y in the plane of a and b, and a Born tensor is that of the atom at its site's listed position, with a row for each direction of the field. An element's sites are numbered in the structure's order.", "The listed frequencies are harmonic, at Γ and transverse, with each degenerate set given once. Stability away from Γ wasn't calculated.", "The static permittivity is for a cell that keeps its shape, so it leaves out any part from a piezoelectric strain.", "The values leave out spin–orbit coupling.", "The remaining notes are on the crystal's structure and ground state.", "The gap in r²SCAN+rVV10 is typically 20 to 30% too narrow, by our tests.", "With spin–orbit coupling a gap in r²SCAN+rVV10 is usually too narrow, so it needn't be nearer the real one than the gap without."], "caution": "The crystal's structure or ground state is in some doubt; see the notes after the results.", "values": {"static_permittivity": 8.54, "electronic_permittivity": 6.35, "ionic_permittivity": 2.19, "refractive_index": 2.52, "principal_refractive_indices": [2.507, 2.507, 2.547], "birefringence": 0.04, "reflectance_below_the_gap": 0.186, "electronic_polarisability_Å3_per_formula_unit": 34.5, "static_permittivity_tensor": [[8.4, 0, 0], [0, 8.4, 0], [0, 0, 8.81]], "electronic_permittivity_tensor": [[6.28, 0, 0], [0, 6.28, 0], [0, 0, 6.48]], "born_charges_e": [{"site": "Mg", "mean": 2.0, "tensor": [[2.11, -0.31, 0], [0.31, 2.11, 0], [0, 0, 1.78]]}, {"site": "Al1", "mean": 2.4, "tensor": [[2.31, 0.53, 0], [-0.53, 2.31, 0], [0, 0, 2.57]]}, {"site": "Al2", "mean": 2.37, "tensor": [[2.28, -0.34, 0], [0.34, 2.28, 0], [0, 0, 2.56]]}, {"site": "Te", "mean": -1.69, "tensor": [[-1.84, -0.28, -0.48], [-0.34, -1.51, 0.33], [-0.45, 0.34, -1.73]]}], "infrared_active_frequencies_cm-1": [61, 86, 89, 96, 241, 245, 269, 290, 323, 333], "permittivity_that_each_adds": [0.11, 0.01, 0.02, 0.05, 0.52, 0.26, 0.35, 0.5, 0.26, 0.1], "other_optical_frequencies_cm-1": [98, 128, 146], "highest_polar_longitudinal_frequency_cm-1": 345}, "structure": {"cell": {"a": 6.194, "c": 11.756}, "sites": [["Mg", "2a", 0, 0, 0], ["Al", "2b", 0, 0, 0.5], ["Al", "2c", 0, 0.5, 0.25], ["Te", "8g", 0.23, 0.2462, 0.6359]], "relaxed_in": "r²SCAN+rVV10", "starting_structure": "a calculated one, made by putting other elements into a structure from the Materials Project or the Crystallography Open Database and relaxing it with the learned potential PET-OMat"}, "ground_state": {"method": "r²SCAN+rVV10", "program": "dft", "energy_above_hull_meV_per_atom": 0, "magnetic_order": "none"}, "notes_on_the_results": {"notes": ["Of the 2.19 that the ions add to the mean permittivity, 0.52 comes from the vibration at 241 cm⁻¹ (kinetic energy 85% Mg and 14% Te), 0.50 from that at 290 cm⁻¹ (85% Al and 14% Te) and 0.35 from that at 269 cm⁻¹ (78% Al and 16% Te). The lowest vibration that adds 0.1 or more is at 61 cm⁻¹ (90% Te), and adds 0.11. The polar vibrations' mean frequency, weighted by what each adds and taken over inverse squares, is 182 cm⁻¹.", "The lowest optical vibration's kinetic energy is 90% Te, and the highest one's 87% Al.", "The remaining notes are on the crystal's structure and ground state.", "Learned potentials relaxed some other structures of this formula and put them higher, and DFT didn't calculate them, so one may still be lower."]}, "run_times": {"this_property": ["r²SCAN+rVV10 finite-difference Γ-point phonons with their ground state (7 atoms, 75 k-points): 34 s on 16 vCPUs (AMD EPYC).", "r²SCAN DFPT permittivity and Born charges with their ground state (7 atoms, 75 k-points, further k-points of its own for the field's response): 19 s on 16 vCPUs (AMD EPYC).", "Together these used 14 vCPU-minutes."]}}